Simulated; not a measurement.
{"formula": "Tl2Hg3Te4", "space_group": "C2/c", "property": "an insulator's quasiparticle gap, with spin–orbit coupling", "method": {"name": "G₀W₀ with spin–orbit coupling, starting from the crystal as relaxed in r²SCAN+rVV10", "program": "dft", "run_in": "G₀W₀ with spin–orbit coupling", "as_run": ["G₀W₀ from r²SCAN, by the DFT code, on the structure that r²SCAN+rVV10 relaxed in the DFT code, with the screening's full dependence on frequency and without phonons. Each band edge is then moved as spin–orbit coupling moves it in r²SCAN."], "by_quantity": ["band gap, least direct gap: G₀W₀ from r²SCAN, plus r²SCAN's shift by spin–orbit coupling"], "in_general": "One step of many-body perturbation theory corrects the band edges, usually r²SCAN's. With elements beyond Ni, each then moves as spin–orbit coupling moves it in r²SCAN. Excitons and phonons are left out. On 23 heavy-atom crystals it missed measured gaps by 0.2 eV on average and 0.9 at worst, mostly too wide. Beyond those, CsF's was 0.8 too narrow. Copper's filled d levels make gaps about 1 eV too narrow, probably partly because our basis is incomplete. The DFT code calculates the quasiparticle levels, and r²SCAN's with and without the coupling. Our own scripts extrapolate the first in plane waves and k-points, interpolate them onto the crystal's denser bands, and add the coupling's effect.", "caveats": ["No parameter was fitted to measurement, but r²SCAN is G₀W₀'s usual start here because it came nearest to measured gaps in tests, which may have included this crystal."]}, "notes": ["G₀W₀ from r²SCAN, by the DFT code, on the structure that r²SCAN+rVV10 relaxed in the DFT code, with the screening's full dependence on frequency and without phonons. Each band edge is then moved as spin–orbit coupling moves it in r²SCAN."], "structure": {"cell": {"a": 12.718, "b": 7.432, "c": 13.809, "beta": 117.38}, "sites": [["Tl", "8f", 0.1561, 0.0887, 0.0424], ["Hg", "4e", 0, 0.1399, 0.25], ["Hg", "8f", 0.0571, 0.3749, 0.6521], ["Te", "8f", 0.1064, 0.3658, 0.4368], ["Te", "8f", 0.1872, 0.0964, 0.7698]], "relaxed_in": "r²SCAN+rVV10", "starting_structure": "a measured one from the Crystallography Open Database"}, "values": {"band_gap_by_G₀W₀_plus_r²SCAN's_shift_by_spin–orbit_coupling_in_eV": 1.28, "least_direct_gap_by_G₀W₀_plus_r²SCAN's_shift_by_spin–orbit_coupling_in_eV": 1.28, "excess_of_the_least_direct_gap_over_the_band_gap_by_G₀W₀_plus_r²SCAN's_shift_by_spin–orbit_coupling_in_eV": 0}, "notes_on_the_results": {"notes": ["Band gap in G₀W₀, with spin–orbit coupling: 1.28 eV, direct, at Γ. Without the coupling the band gap is 1.42 eV. The steps and the error that follow are of that gap.", "In r²SCAN without rVV10, G₀W₀'s two edge states lie 0.98 eV apart. With bare exact exchange in place of r²SCAN's exchange and correlation they would lie 5.9 eV apart, so screening takes back 4.5 eV. The quasiparticles' weights Z are 0.75 at the top and 0.78 at the bottom.", "Convergence: 9 k-points, with the screening and the empty bands cut off at 100 eV, give an unconverged 1.36 eV. Extrapolating the mesh, from 4 and 9 points, changes that by +0.05 eV. Extrapolating the basis, by runs with harder PAW files and cutoffs of up to 260 eV on a coarser mesh, and by a remainder that is fitted to higher cutoffs in small cells, changes it by +0.01 eV. The numerical error is about ±0.07 eV, mostly from the basis."], "on_the_method": {"caveats": ["The numerical error is about ±0.07 eV, mostly from the basis."], "uncertainty_of_the_calculation": {"band gap": "0.07 eV"}}}, "run_times": {"this_calculation": ["G₀W₀@r²SCAN quasiparticle energies with their ground state, 3 runs (18 atoms): from 17 s (4 k-points, 1,466 bands, 100 eV screening cutoff) to 34 s (9 k-points, 1,466 bands, 100 eV screening cutoff) on 16 vCPUs, summing to 83 s.", "G₀W₀@r²SCAN quasiparticle energies with their ground state, 2 runs (18 atoms, 1 k-point): 24 s (1,466 bands, 100 eV screening cutoff) and 37 s (1,582 bands, 105 eV screening cutoff) on 4 vCPUs.", "G₀W₀@r²SCAN quasiparticle energies with their ground state (18 atoms, 1 k-point, 5,682 bands, 260 eV screening cutoff): 94 s on 60 vCPUs (AMD EPYC).", "r²SCAN+rVV10 single point with band energies (18 atoms, 50 k-points, bands at 3 k-points): 22 s on 4 vCPUs (AMD EPYC).", "r²SCAN single point, 2 runs (18 atoms): 10 s (15 k-points) and 25 s (60 k-points) on 4 vCPUs.", "r²SCAN single point with band energies, 2 runs (18 atoms, 50 k-points): 33 s (bands at 22 k-points) and 1.9 min (bands at 90 k-points) on 4 vCPUs.", "r²SCAN+SOC single point with band energies (18 atoms, 30 k-points, with a search for the band edges over many further k-points): 65 s on 16 vCPUs (AMD EPYC).", "Together these used 2.5 vCPU-hours."]}}